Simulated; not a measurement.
{"formula": "Ba2YO3F", "space_group": "P4/nmm", "property": "Seebeck coefficient against doping and temperature", "of": {"carriers": "electrons"}, "method": {"name": "Boltzmann equation at a constant relaxation time, on HSE06's bands with spin–orbit coupling, as our own script fitted them to its levels and r²SCAN's", "program": "The DFT code and BoltzTraP2 26.3.1", "known_error": "In our only tests with gaps over 1 eV in r²SCAN, on three oxides and TiCoSb, whose gaps reach 2.2 eV, it fell short of all 14 measured coefficients, typically by a third. Our checks add no k-points between the lines that a note describes, so a value can occasionally be off by several times what they show, above all where many bands cross near an edge, as in a supercell."}, "notes": ["Each mass is that of one parabolic band with as many electrons and the same conductivity or Seebeck coefficient.", "While one sign of carrier conducts, the coefficient depends on how the relaxation time changes with energy, and not on its length. The second set of values has scattering in proportion to the density of states, which in doped crystals missed measurements by more, nearly always falling short, and sometimes had the wrong sign.", "The highest power factor is sought among the dopings of 10¹⁷ to 10²¹ per cm³ that give the coefficient the carriers' own sign, and leave the Fermi level within 0.5 eV of the gap.", "Doping only moves the Fermi level in the static crystal's bands, which is crude at 10²¹ per cm³. Phonon drag and polarons are left out, and whether the crystal can be so doped or so heated isn't calculated.", "The remaining notes are on the crystal's structure and ground state.", "The gap in r²SCAN is typically 20 to 30% too narrow, by our tests."], "caution": "Some of these results are doubtful; see the notes after them.", "values": {"net_doping_per_cm3": [1e+18, 1e+19, 1e+20, 1e+21], "seebeck_coefficient_microvolt_per_K": {"300 K": [-470, -275, -99, -21], "600 K": [-547, -350, -159, -42], "900 K": [-593, -395, -202, -61]}, "seebeck_coefficient_with_scattering_by_density_of_states_microvolt_per_K": {"300 K": [-430, -239, -91, -13], "600 K": [-523, -327, -142, -24], "900 K": [-566, -369, -176, -33]}, "seebeck_coefficient_by_axis_microvolt_per_K": {"a": {"300 K": [-475, -280, -102, -21], "600 K": [-550, -352, -160, -41], "900 K": [-594, -396, -202, -60]}, "c": {"300 K": [-407, -209, -24, -16], "600 K": [-477, -280, -106, -55], "900 K": [-564, -368, -209, -95]}}, "conductivity_over_relaxation_time_1e18_per_ohm_m_s": {"300 K": [0.038, 0.38, 3.6, 35], "600 K": [0.036, 0.36, 3.5, 34], "900 K": [0.035, 0.35, 3.5, 34]}, "conductivity_over_relaxation_time_by_axis_1e18_per_ohm_m_s": {"a": {"300 K": [0.053, 0.53, 5.2, 49], "600 K": [0.052, 0.52, 5.2, 49], "900 K": [0.052, 0.51, 5.1, 48]}, "c": {"300 K": [0.0076, 0.07, 0.31, 5.2], "600 K": [0.0041, 0.039, 0.25, 5.0], "900 K": [0.0031, 0.031, 0.25, 5.1]}}, "fermi_level_above_the_conduction_band_bottom_eV": {"300 K": [-0.08, -0.01, 0.08, 0.49], "600 K": [-0.21, -0.08, 0.07, 0.49], "900 K": [-0.35, -0.17, 0.04, 0.48]}, "conductivity_mass_in_electron_masses": {"300 K": [0.74, 0.75, 0.79, 0.81], "600 K": [0.78, 0.78, 0.8, 0.82], "900 K": [0.8, 0.8, 0.81, 0.83]}, "seebeck_mass_in_electron_masses": {"300 K": [0.84, 0.84, 0.77, 0.7], "600 K": [0.76, 0.76, 0.72, 0.7], "900 K": [0.72, 0.72, 0.7, 0.7]}, "highest_power_factor_over_relaxation_time_1e10_W_per_m_K2_s": {"300 K": 4.0, "600 K": 8.9, "900 K": 15}, "doping_at_that_power_factor_per_cm3": {"300 K": 5e+19, "600 K": 1e+20, "900 K": 2e+20}, "seebeck_coefficient_at_that_power_factor_microvolt_per_K": {"300 K": -151, "600 K": -159, "900 K": -136}, "gap_of_these_bands_eV": 4.9}, "structure": {"origin_choice": 2, "cell": {"a": 4.367, "c": 13.661}, "sites": [["Ba", "2c", 0.25, 0.25, 0.1017], ["Ba", "2c", 0.25, 0.25, 0.38], ["Y", "2c", 0.25, 0.25, 0.7595], ["O", "2c", 0.25, 0.25, 0.919], ["O", "4f", 0.75, 0.25, 0.2642], ["F", "2c", 0.25, 0.25, 0.5746]], "relaxed_in": "r²SCAN", "starting_structure": "a calculated one, made by putting other elements into a structure from the Materials Project or the Crystallography Open Database and relaxing it with the learned potential PET-OMat"}, "ground_state": {"method": "r²SCAN", "program": "dft", "energy_above_hull_meV_per_atom": 7, "magnetic_order": "none"}, "notes_on_the_results": {"notes": ["The bands are r²SCAN's, corrected by a fit to HSE06's own levels at 37 k-points. Near the edges the fit misses a point that is left out of it by about 5 meV, on average.", "The bands have a gap of 4.90 eV, against a gap of 3.83 eV in r²SCAN with spin–orbit coupling.", "The sums count the calculated bands' states within 1.2 eV of the band edges, with BoltzTraP2's limit on the Fermi function's argument (fd._FD_XMAX) set to 60. For the second set, our script finds the mean squared velocity at each energy in bins of 0.005 meV, on up to eight randomly shifted k-meshes.", "BoltzTraP2 interpolated the bands from 333 k-points that symmetry leaves distinct, and misses further points near the edges by about 1 meV. The crystal's lattice planes lie up to 13.7 Å apart, so each k-point near a band edge was put on a line of 16 across the zone, at right angles to those planes. As a check, the sums were repeated with lines of half as many, and with a Fourier series that is smoother from one line to the next, each time with other random shifts. That changes the given tables of Seebeck coefficients and conductivities by 2% or less, with a coefficient's size taken as at least 86 μV/K and at most 500.", "The values without an axis are for grains of all orientations side by side. It can conduct under 5% as well along c as it does at best, so the coefficient there is of little use."]}, "run_times": {"this_property": ["r²SCAN+SOC single point with band energies, 5 runs (14 atoms, 32 k-points): from 10 s (bands at 6 k-points) to 18 s (bands at 40 k-points) on 16 vCPUs (AMD EPYC), summing to 74 s.", "Gaussian-process model of a hybrid's correction to the bands, 3 runs: 1 to 2 s each on 4 vCPUs (AMD EPYC), summing to 5 s.", "HSE06+SOC single point with band energies, 2 runs (14 atoms, 16 k-points, light settings): 58 s (bands at 13 k-points) and 98 s (bands at 18 k-points) on 16 vCPUs (AMD EPYC).", "r²SCAN+SOC single point with band energies, 3 runs (14 atoms, 32 k-points): from 65 s to 74 s (both of those: bands at 85 k-points) on 16 vCPUs (Intel Xeon), summing to 3.5 min.", "BoltzTraP2, band interpolation and Boltzmann transport, 3 runs (14 atoms, 16 bands): from 18 s (181 irreducible k-points) to 24 s (333 irreducible k-points) on 4 vCPUs (Intel Xeon), summing to 64 s.", "Together these used 2.0 vCPU-hours."]}}